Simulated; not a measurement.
{"formula": "HfTaSnC", "space_group": "P-3m1", "property": "electric field gradients and quadrupole couplings", "method": {"name": "r²SCAN", "program": "dft", "known_error": "In our tests on 74 crystals, 83 quadrupole couplings of various elements lay typically 10% from the measured ones, and within 25% four times in five, though small ones can be far off."}, "notes": ["The gradients are for atoms at rest. Vzz is the tensor's principal value of largest size. A coupling is the size of eQVzz/h, for the isotope's tabulated quadrupole moment Q (Stone, IAEA, INDC(NDS)-0833, 2021). A site's number counts its element's sites in the structure's order.", "Spin–orbit coupling is left out, which can move the gradients at and beside Hf, Ta and Sn. In our tests it moved some heavy elements' by next to nothing, and Bi's in Bi₂Se₃ by over half.", "The remaining notes are on the crystal's structure and ground state.", "r²SCAN puts grey tin, the reference for Sn, about 0.1 eV per atom too far below white tin, the metal (against the real difference in Mehl et al., arXiv:2010.07168). So a metal's formation energy can be about 0.1 eV too high for each Sn atom, as our fit to measured intermetallics also finds, with a wide scatter. That changes its energy above the hull only where elemental Sn is a competing phase."], "caution": "Some of these results are doubtful; see the notes after them.", "structure": {"cell": {"a": 3.295, "c": 14.004}, "sites": [["Hf", "2d", "1/3", "2/3", 0.0885], ["Ta", "2d", "1/3", "2/3", 0.4206], ["Sn", "2d", "1/3", "2/3", 0.7417], ["C", "1a", 0, 0, 0], ["C", "1b", 0, 0, 0.5]], "relaxed_in": "r²SCAN", "starting_structure": "a calculated one from the Open Quantum Materials Database"}, "values": {"sites": {"Hf": {"Vzz_1e21_V_per_m2": 10.5, "asymmetry": 0.0, "Vzz_axis": "along c", "isotope": "177Hf", "quadrupole_coupling_size_MHz": 853, "highest_NQR_line_MHz": 183}, "Ta": {"Vzz_1e21_V_per_m2": 2.41, "asymmetry": 0.0, "isotope": "181Ta", "quadrupole_coupling_size_MHz": 185, "highest_NQR_line_MHz": 39.7}, "Sn": {"Vzz_1e21_V_per_m2": -25.0, "asymmetry": 0.0}, "C1": {"Vzz_1e21_V_per_m2": 0.2, "asymmetry": 0.0}, "C2": {"Vzz_1e21_V_per_m2": -0.08, "asymmetry": 0.0}}}, "ground_state": {"method": "r²SCAN", "program": "dft", "energy_above_hull_meV_per_atom": 71, "magnetic_order": "none"}, "notes_on_the_results": {"notes": ["At Ta, Sn, C1 and C2, a coarser mesh of k-points may change the gradient by up to a quarter, or by 0.04 × 10²¹ V/m² where it is small."]}, "run_times": {"this_property": ["r²SCAN single point with electric field gradients, 2 runs (8 atoms): 10 s (1,805 k-points) and 13 s (3,750 k-points) on 16 vCPUs (AMD EPYC)."]}}